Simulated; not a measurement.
{"property": "how strain changes a hop's barrier", "host": "4H-SiC", "formula": "SiC", "defect": "N on a site of C paired with a vacancy of C", "symbol": "N_C–v_C", "method": "Plane-wave PAW DFT, in a supercell of 160 sites with one k-point away from Γ, Gaussian smearing of 0.01 eV and no symmetry, at 0 K and without vibrations, dispersion or spin–orbit coupling. The starts are the lowest form and the highest saddle of the lowest path for long-range travel that a search with elastic bands had found in r²SCAN, without strain and with an older build. That path keeps the vacancy within 4.4 Å of the guest. r²SCAN relaxed the atoms to 0.005 eV/Å without strain, and to 0.01 at each strain of the series. The saddle, to twice those forces, came from a minimum-mode search that tested its curvature and order once but not its ends, and was mostly followed by relaxations across that mode and our own Newton steps along it. HSE06 and PBEsol each moved the atoms again, without strain. Each method has its own lattice and elastic constants, and its cutoff's middle is 570 eV in r²SCAN, 510 eV in HSE06 and 510 eV in PBEsol. Each relaxed cell was searched for lower electronic states, with an open shell's net spin held. A strained one starts from the unstrained structure and magnetic order, so another form may come lower under strain. Dipoles come from the stress less the perfect supercell's, averaged over the defect's own symmetry. Charged formation energies have Kumagai and Oba's correction, with r²SCAN's static permittivity and its slope in the strain. Their dipoles take the band edge's own slope, in place of the program's estimated offset. A barrier is a plain difference of energies.", "known_error": "This kind missed its check against measurements. The main methods missed five measured migration volumes, all small, by 93% of their mean size on average. Only one was in a host with a gap, germanium, where r²SCAN has the right sign but over twice the size. No saddle's anisotropy was checked. A migration volume can depend on the supercell's size, mostly in oxides and Ge. In r²SCAN a larger supercell changed 13 of 77 migration volumes by over 10% and 0.5 Å³, with a median of 19% among those. Ten of them were among the 32 in oxides, and two among the five in Ge.", "definitions": "Strain and stress are positive in tension. The conventional cell's a lies along x and its b in the plane of x and y, and tensors are listed as xx, yy, zz, yz, xz and xy. The elastic dipole is minus the formation energy's slope in the strain, with the atoms' chemical potentials fixed. The relaxation volume is that energy's slope in the pressure, where 1 Å³ is 6.24 meV/GPa. It's the crystal's change of volume at a fixed number of sites. An atom's listed neighbours are only its nearest, and may leave out bonds that are over about a tenth longer. So these volumes and the series leave out the new site that a vacancy's atom may take elsewhere, which its formation volume and enthalpy would include. A charged defect's values depend on where its electrons go, and have the Fermi level tied to the valence band's top unless they name the conduction band. Where a strain splits either edge, dipoles and slopes take its mean. The barrier is the saddle's energy over the lowest form's, which needn't lie beside it, and leaves out the defect's formation. The migration dipole is the saddle's less the mean over the lowest form's orientations, and a positive migration volume means that pressure raises the barrier. Under biaxial strain the crystal is a film on the named plane with a free face, and under uniaxial stress a bar along the named direction with free sides, both by linear elasticity. Slopes are for the printed orientation under each equivalent plane or direction. The series takes at each sign the one that lowers the energy most, as if the defect could turn, and does so for the form and the saddle separately, so it gives the easiest copy of this hop, which needn't be enough for long-range travel. The barrier's slopes hold only while a strain splits the lowest form's orientations by less than kT.", "notes": ["Another form lay within 0.15 eV of the lowest, and could fall below it under strain.", "At the charge +2: In the search this pair lay above its separated parts at every Fermi level, so it isn't bound, and would last only while they can't move.", "This charge needn't be the stable one at a given Fermi level.", "Without strain, one such path runs only within one plane, or any equivalent one, and the search found none as low that spreads further.", "All the methods share a supercell and k-point that needn't have the host's symmetry. Where an unpaired electron has nearly equal orbitals to choose from, that can pick one or turn the dipole.", "In r²SCAN a first series tipped the lowest form into a form that is 0.02 eV lower even without strain, and all its values are for that form."], "host_crystal": {"space_group": "P6_3mc", "a_b_c_Å": {"r²SCAN": [3.078, 3.078, 10.077], "HSE06": [3.073, 3.073, 10.056], "PBEsol": [3.078, 3.078, 10.075]}, "volume_per_atom_Å3": {"r²SCAN": 10.33, "HSE06": 10.28, "PBEsol": 10.33}, "bulk_modulus_GPa": {"r²SCAN": 227, "HSE06": 232, "PBEsol": 222}, "elastic_constants_in_r²SCAN_GPa": {"C11": 525, "C12": 108, "C13": 51, "C33": 573, "C44": 172, "C66": 208}, "band_gap_eV": {"r²SCAN": 2.61, "HSE06": 3.15, "PBEsol": 2.12}, "gap_under_pressure_meV_per_GPa": {"r²SCAN": 2.3, "HSE06": 2.3, "PBEsol": 1.1}}, "lowest_form": {"charge": 2, "net_spin_μB": 1, "structure_in_r²SCAN": {"point_group_within_0.04_Å": "1", "in_words": "One N has 4 Si at 1.90 to 1.92 Å, and lies on a site of C, which in the perfect crystal has 4 neighbours at a mean 1.89 Å. A site of C, which in the perfect crystal has 4 neighbours at a mean 1.89 Å, is empty, with 4 Si at 1.92 to 1.94 Å from its middle. The largest moments, in μB, are 0.17 on Si, 0.14 on Si, 0.13 on Si and 0.11 on Si.", "nearest_atoms_Å": ["N -1.54 0.89 -1.25", "Si 0.02 1.78 -0.63", "Si -1.53 -0.90 -0.62", "Si -3.10 1.79 -0.63", "Si 3.13 0.03 1.82", "Si -1.54 0.89 -3.18", "Si -0.05 -0.05 1.95", "Si 1.63 -0.84 -0.67", "Si 1.47 -2.70 1.95"]}, "Bader_charges_and_volumes_in_r²SCAN": "N -2.38 e and 14.7 Å³; the perfect host's C -2.89 e and 16.5 Å³; the perfect host's Si +2.89 e and 4.2 Å³", "elastic_dipole_eV": {"r²SCAN": [-0.3, -4.4, -9.9, -2.6, -4.2, 3.7], "HSE06": [-1.0, -5.4, -10.8, -2.7, -4.4, 3.9], "PBEsol": [-0.5, -4.2, -10.2, -2.5, -3.9, 3.4]}, "relaxation_volume_Å3": {"r²SCAN": -3.5, "HSE06": -4.0, "PBEsol": -3.6}, "relaxation_volume_with_the_Fermi_level_at_the_conduction_band_Å3": {"r²SCAN": -2.7, "HSE06": -3.2, "PBEsol": -3.3}}, "saddle": {"charge": 2, "net_spin_μB": 1, "structure_in_r²SCAN": {"point_group_within_0.04_Å": "1", "in_words": "One N has 4 Si at 1.80 to 1.91 Å, and lies 0.27 Å from a site of C, which in the perfect crystal has 4 neighbours at a mean 1.89 Å. One C lies between the sites, with 2 Si at 1.76 to 1.78 Å and 1 Si at 2.11 Å. A site of C, which in the perfect crystal has 4 neighbours at a mean 1.89 Å, is empty, with 1 Si at 1.86 Å, 2 Si at 2.02 to 2.07 Å and 1 Si at 2.31 Å from its middle. A site of C, which in the perfect crystal has 4 neighbours at a mean 1.89 Å, is empty, with 1 Si at 1.72 Å and 3 Si at 1.90 to 2.02 Å from its middle. The host's other largest moves are Si by 0.42 Å. The largest moments, in μB, are 0.18 on Si.", "nearest_atoms_Å": ["C -0.29 -0.34 -0.04", "N 0.67 1.72 0.97", "Si -0.90 -1.10 -1.51", "Si 0.75 -0.14 1.39", "Si 2.20 2.52 1.49", "Si -2.47 -0.21 1.40", "Si -0.96 2.48 1.49", "Si 0.46 1.45 -0.87", "Si 0.47 -0.32 -3.62", "Si -0.99 -3.04 1.49", "Si 2.21 -1.18 -0.98"]}, "Bader_charges_and_volumes_in_r²SCAN": "N -2.41 e and 13.6 Å³; C -2.44 e and 16.1 Å³", "elastic_dipole_eV": {"r²SCAN": [2.9, 0.4, -1.7, 9.2, 13.4, 2.9], "HSE06": [1.4, 0.1, -2.2, 9.4, 13.5, 2.3], "PBEsol": [2.1, -0.4, -2.4, 8.5, 12.1, 3.5]}, "relaxation_volume_Å3": {"r²SCAN": 0.4, "HSE06": -0.2, "PBEsol": -0.2}, "relaxation_volume_with_the_Fermi_level_at_the_conduction_band_Å3": {"r²SCAN": 1.1, "HSE06": 0.6, "PBEsol": 0.2}}, "hop": {"largest_moves_between_its_ends": "C by (1.5, 0.8, -2.5) Å", "barrier_eV": {"r²SCAN": 4.36, "HSE06": 4.4, "PBEsol": 3.98}, "migration_dipole_eV": {"r²SCAN": [5.2, 2.8, 8.2, 9.2, 13.4, 2.9], "HSE06": [4.6, 3.3, 8.6, 9.4, 13.5, 2.3], "PBEsol": [4.4, 1.9, 7.9, 8.5, 12.1, 3.5]}, "migration_volume_Å3": {"r²SCAN": 3.8, "HSE06": 3.8, "PBEsol": 3.4}, "slopes_of_the_barrier": {"meV_per_%_of_biaxial_strain": {"(0 0 1)": {"r²SCAN": -66, "HSE06": -62, "PBEsol": -47}}, "meV_per_%_of_strain_under_uniaxial_stress": {"[1 0 0]": {"r²SCAN": -41, "HSE06": -32, "PBEsol": -33}, "[1 1 0]": {"r²SCAN": -50, "HSE06": -45, "PBEsol": -48}, "[0 1 0]": {"r²SCAN": 12, "HSE06": 4, "PBEsol": 26}}}, "classical_rates_with_an_assumed_prefactor_of_1e13_per_s": {"at_400_°C": {"log10_of_hops_per_s": {"r²SCAN": -19.7, "HSE06": -20.0, "PBEsol": -16.8}, "factor_at_1_GPa_of_pressure": {"r²SCAN": 0.66, "HSE06": 0.66, "PBEsol": 0.69}, "range_of_the_methods_in_decades": 3.2}, "at_1000_°C": {"log10_of_hops_per_s": {"r²SCAN": -4.3, "HSE06": -4.4, "PBEsol": -2.7}, "factor_at_1_GPa_of_pressure": {"r²SCAN": 0.8, "HSE06": 0.81, "PBEsol": 0.82}, "range_of_the_methods_in_decades": 1.7}}}, "agreement_of_the_methods": "Each of the defect's volumes and slopes has 3 methods. Of the 8 that aren't close to zero, they agree on every sign, and their range is a median 19% of the largest size.", "series_in_r²SCAN": {"hydrostatic_pressure": {"volume_change_%": [-1.5, 0.0, 1.5], "pressure_GPa": [3.51, 0.0, -3.3], "lowest_form": {"mean_distance_from_N_to_its_4_nearest_Si_Å": [1.898, 1.908, 1.919], "mean_distance_from_an_empty_site_of_C_to_its_neighbours_Å": [1.908, 1.928, 1.948]}, "saddle": {"mean_distance_from_N_to_its_4_nearest_Si_Å": [1.853, 1.862, 1.87], "mean_distance_from_an_empty_site_of_C_to_its_neighbours_less_any_that_has_left_its_site_Å": [1.961, 1.977, 1.993]}, "barrier_eV": [4.444, 4.364, 4.282]}, "biaxial_strain_on_(0 0 1)": {"strain_%": [-2.0, -1.0, 0.0, 1.0, 2.0], "stress_GPa": [-13.58, -6.51, 0.0, 5.98, 11.45], "volume_change_per_unit_strain": 1.82, "lowest_form": {"mean_distance_from_N_to_its_4_nearest_Si_Å": [1.884, 1.896, 1.908, 1.921, 1.934], "mean_distance_from_an_empty_site_of_C_to_its_neighbours_Å": [1.884, 1.905, 1.928, 1.952, 1.977]}, "saddle": {"mean_distance_from_N_to_its_4_nearest_Si_Å": [1.841, 1.851, 1.862, 1.872, 1.883], "mean_distance_from_an_empty_site_of_C_to_its_neighbours_less_any_that_has_left_its_site_Å": [1.933, 1.955, 1.977, 1.998, 2.02]}, "barrier_eV": [4.537, 4.433, 4.364, 4.297, 4.225]}, "uniaxial_stress_along_[1 0 0]_unless_another_is_named": {"strain_%": [-1.0, 0.0, 1.0], "stress_GPa": [-5.12, 0.0, 4.86], "volume_change_per_unit_strain": 0.73, "lowest_form": {"direction": ["[0 1 0]", null, "[1 1 0]"], "mean_distance_from_N_to_its_4_nearest_Si_Å": [1.903, 1.908, 1.913], "mean_distance_from_an_empty_site_of_C_to_its_neighbours_Å": [1.918, 1.928, 1.937]}, "saddle": {"direction": ["[0 1 0]", null, "[1 1 0]"], "mean_distance_from_N_to_its_4_nearest_Si_Å": [1.858, 1.862, 1.865], "mean_distance_from_an_empty_site_of_C_to_its_neighbours_less_any_that_has_left_its_site_Å": [1.965, 1.977, 1.982]}, "barrier_eV": [4.391, 4.364, 4.345]}}, "run_times": ["r²SCAN relaxation and search for lower states of the perfect supercell, in the DFT code (160 atoms): 89 s on 8 vCPUs (AMD EPYC).", "r²SCAN relaxation and search for lower states, in the DFT code, 3 runs (159 atoms): 328 to 429 s each on 8 vCPUs (AMD EPYC).", "r²SCAN relaxations and searches for lower states under strain of the perfect supercell, in the DFT code, 5 runs (160 atoms): 114 to 222 s each on 8 vCPUs (AMD EPYC).", "r²SCAN relaxations and searches for lower states under strain, in the DFT code, 2 runs (159 atoms): 1,091 to 1,229 s each on 8 vCPUs (AMD EPYC).", "r²SCAN saddle search and search for lower states, in the DFT code (159 atoms): 1,430 s on 8 vCPUs (AMD EPYC).", "r²SCAN saddle searches and searches for lower states under strain, in the DFT code (159 atoms): 1,414 s on 8 vCPUs (AMD EPYC).", "HSE06 relaxation and search for lower states of the perfect supercell, in the DFT code (160 atoms): 21 s on one H100.", "HSE06 relaxation and search for lower states, in the DFT code (159 atoms): 24 s on one H200.", "HSE06 saddle search and search for lower states, in the DFT code (159 atoms): 36 s on one H200.", "PBEsol relaxation and search for lower states of the perfect supercell, in the DFT code (160 atoms): 37 s on 8 vCPUs (AMD EPYC).", "PBEsol relaxation and search for lower states, in the DFT code (159 atoms): 218 s on 8 vCPUs (AMD EPYC).", "PBEsol saddle search and search for lower states, in the DFT code (159 atoms): 121 s on 8 vCPUs (AMD EPYC)."]}